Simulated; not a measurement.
{"subject": "A step of wet etching: the Ge–Si bond of GeH(OH)₂–SiH₃, attacked in water by OH⁻ with N(CH₃)₄⁺, with 3 further water molecules", "context": "The cluster is a free molecule that stands for one site of SiGe, with no lattice to hold it. The etchant is met in concentrated TMAH. Clusters and etchants are crossed systematically, so this needn't be a workable etch, and one step's rate isn't a film's etch rate.", "cluster_smiles": "[OH][GeH:1]([OH])[SiH3:2]", "etchant_smiles": "[OH-:3].C[N+](C)(C)C", "numbered_atoms": "1 is the centre, 2 leaves it, and 3 or an atom like it attacks. Protons on N, O, S and halogens are free to move, so the names are of the starting forms.", "total_charge": 0, "method": {"search": "A learned potential (OrbMol-v2), with a correction for the solvent that we fitted to DFT, searched at random for the complexes, intermediates and saddles, with protons passing directly or by way of the other molecules. It kept only paths on which the named etchant breaks the named bond, though a water may bind the centre too, and which leave the cluster's other bonds whole. So an attack by another of the molecules, on another bond or on a capping group may be faster. Most of that search ran on a quicker network that we taught to copy the potential, which then refined the lowest. All structures are closed shells, so no path by way of radicals, or of the solid's own electrons and holes, was searched.", "structures_and_vibrations": "B3LYP-D4 in PySCF, in a C-PCM continuum of water with SMD's radii (but at least 2 Å for metals), then converged the lowest candidates, followed each saddle downhill to both its ends by relaxations in short steps, and gave the vibrations, by differences of its forces. Its basis is def2-SVP on H to F, and def2-TZVP on heavier atoms without the main groups' f functions, with diffuse functions on N, chalcogens and halogens. Every structure, vibration and energy here is from DFT or beyond. ", "energies": "Final energies are single points by PySCF, in the def2-TZVPD basis with density fitting, in SMD's continuum of water at 25 °C, with SMD18's radii for Br and I and at least 2 Å for each metal. Elements past Kr have def2's scalar-relativistic core potentials, and there is no other relativity, no spin–orbit coupling and no counterpoise correction. The second continuum is C-PCM, with 1.2 times the van der Waals radii (1.32 Å for H, and at least 2.4 Å for metals) and no surface tensions. The values in a vacuum are on the same structures. There most ions with two or more negative charges don't bind their last electrons, which only the basis holds in. CCSD(T) is a composite estimate of its basis limit in a vacuum, with ωB97M-V's solvation energy added: Hartree–Fock in quadruple zeta, MP2's correlation extrapolated from triple and quadruple zeta (both by PySCF), and Psi4's DLPNO-CCSD(T) less its local MP2 in triple zeta, with its normal cut-offs, but for a tight one on pairs and looser ones on triples. The bases are jun-cc-pV(n+d)Z for H, B to F and Al to Cl, cc-pwCVnZ for the d block, and aug-cc-pwCVnZ less its highest diffuse shell for the heavier p block, with core potentials from Cu on. The d block's outer cores and the heavier p block's d shells are correlated, and other cores are frozen. On 14 small reactions of ours, the local approximation was 0.014 eV (0.6% of their mean size) from canonical CCSD(T) on average, and at most 0.04 eV (3%), and bound every complex a little too weakly.", "charges_and_bond_orders": "Charges, Wiberg's bond orders (both in intrinsic atomic orbitals) and frontier levels are ωB97M-V's in SMD. Atoms are numbered by their lines in that point's own structure, and angles are in degrees.", "free_energies": "A free energy adds to each method's energy the zero-point and thermal terms of a rigid rotor and harmonic oscillator, with Grimme's free-rotor entropy for soft modes, at 1 mol/L. Each state is the lowest arrangement that was found for it, with no symmetry number or entropy of conformers, so values are for one bond. Changes of conformer and of hydrogen bonds, the moves of protons away from an intermediate's centre or within the reactants' and products' complexes, and a metal's uptake of water are all taken to be fast.", "barriers_and_rates": "The barrier is the largest rise in free energy along the path, from the separate reactants, their complex, or any intermediate that is reached before that rise's top. B3LYP-D4, with estimated thermal terms, judges which minima off the path are so reached. But where such a minimum seemed deep enough to raise the barrier, and its way in lay within about 30 kJ/mol of that top, ωB97M-V at 25 °C settles it for all methods. Every method's barrier is along the path that is lowest by ωB97M-V, which needn't be its own lowest. Rates are Eyring's, with no tunnelling or recrossing. The continuum is that of pure water at 25 °C at every temperature, which is a rough stand-in for a hot or concentrated bath, and its own entropy is counted in the energy. Bringing molecules together costs a gas's entropy here, so a barrier from the separate reactants probably grows too fast with temperature, by roughly 15 kJ/mol in 100 K, and these rates give no reliable activation energy."}, "known_errors": "These calculations missed their check against measurements, in every method. On 31 measured rates of molecules in water, ωB97M-V's barriers are 13 kJ/mol (17%) off on average, which is over a hundredfold in rate. It orders 49 of 53 clearly different pairs of molecules' rates rightly, but its differences are about as far off as the measured ones are large. Against 19 etch rates of Si, Ge and their compounds, each taken as one site's barrier, it's 27 kJ/mol (30%) off, and orders only 16 of 21 clear pairs rightly, so it doesn't predict selectivities. Its 22 activation energies are 30 kJ/mol (51%) too low on average. No molecule tested an oxidation, fluoride's attack on Si, or any bond of Si or Ge but Si–O, and nothing tested HfO₂, ZrO₂, a low-k film or any III–V compound but AlN. For bonds of Ge, ωB97M-V rightly makes SiGe slower than Si in TMAH, but with a barrier 40 kJ/mol (46%) too high. That of Ge in H₂O₂ is 57 (83%) too high, which wrongly makes it slower than Si there, though it really etches far faster. Water's own path also runs in such a bath, so a barrier above water's doesn't mean that this etchant slows the step. In our own tests, three new searches in place of the one, with an earlier and less thorough way of following them up, moved 102 barriers by 4 kJ/mol (6%) on average, 13 of them by over 10, and by at most 26. Converging and vibrating the structures again in a triple-zeta basis on every atom moved 21 smaller cases' barriers by 1.2 kJ/mol (1.4%) on average, and by at most 4. The forces leave out the grid's response. Adding it, on a finer grid, moved 34 structures' free energies by 0.3 kJ/mol on average (0.4% of a typical barrier), and by at most 3.", "separate_reactants": {"about": "The zero of every level is the cluster alone at 1 mol/L, and the etchant together with its waters at 1 mol/L, each in the continuum. That leaves out the coming together of C₄H₁₂N⁺ and OH⁻ from a dilute bath, whose free energy is +6 kJ/mol by ωB97M-V at 1 mol/L, from three waters round each.", "cluster": {"centre": "Ge2", "centre's_charge": 1.02, "centre's_neighbours": [{"atoms": "Ge2–Si4", "group": "SiH₃, which leaves", "length_ang": 2.389, "bond_order": 0.96, "charge": 0.44}, {"atoms": "Ge2–O1", "group": "OH", "length_ang": 1.821, "bond_order": 0.75, "charge": -0.89, "hydrogen_bonds_accepted": 0, "angle_from_the_leaving_atom": 106}, {"atoms": "Ge2–O3", "group": "OH", "length_ang": 1.821, "bond_order": 0.75, "charge": -0.89, "hydrogen_bonds_accepted": 0, "angle_from_the_leaving_atom": 106}, {"atoms": "Ge2–H6", "group": "H", "length_ang": 1.54, "bond_order": 0.91, "charge": -0.11, "angle_from_the_leaving_atom": 122}], "highest_filled_eV": -10.414, "lowest_empty_eV": 0.973}, "etchant_with_its_waters": {"molecules": "C₄H₁₂N⁺ + OH⁻ + 3 H₂O", "highest_filled_eV": -9.823}}, "mechanism": "associative: the centre takes a new group, and the bond breaks afterwards", "lowest_path_found": [{"point": "the reactants' complex", "molecules": "C₄H₁₂N⁺ + GeSiH₅O₂⁻ + 4 H₂O", "free_energy_at_25_C_kJ_per_mol": {"ωB97M-V": 3.1, "PBE0-D3(BJ)": -0.3, "r²SCAN-D4": -3.9, "LC-ωPBE-D3(BJ)": 3.8, "ωB97M-V in C-PCM": 3.1}, "energy_without_thermal_terms_by_ωB97M-V_kJ_per_mol": -61.9, "centre": "Ge2", "centre's_charge": 0.98, "centre's_neighbours": [{"atoms": "Ge2–Si4", "group": "SiH₃, which leaves", "length_ang": 2.405, "bond_order": 0.93, "charge": 0.37}, {"atoms": "Ge2–O1", "group": "OH", "length_ang": 1.852, "bond_order": 0.68, "charge": -0.85, "hydrogen_bonds_accepted": 1, "angle_from_the_leaving_atom": 107}, {"atoms": "Ge2–O3", "group": "O", "length_ang": 1.758, "bond_order": 0.91, "charge": -0.97, "hydrogen_bonds_accepted": 3, "angle_from_the_leaving_atom": 112}, {"atoms": "Ge2–H15", "group": "H", "length_ang": 1.548, "bond_order": 0.9, "charge": -0.13, "angle_from_the_leaving_atom": 116}]}, {"point": "saddle 1", "what": "Between the two ends of its descents, Ge2–O11 forms, H14 moves from O12 to O1 and H36 moves from O11 to O12.", "unstable_mode_per_cm": "875i", "that_mode_mostly_changes": ["O12–H36", "O11–H36"], "free_energy_at_25_C_kJ_per_mol": {"ωB97M-V": 29.5, "PBE0-D3(BJ)": 29.9, "r²SCAN-D4": 22.6, "LC-ωPBE-D3(BJ)": 34.3, "ωB97M-V in C-PCM": 20.6}, "energy_without_thermal_terms_by_ωB97M-V_kJ_per_mol": -30.4, "centre": "Ge2", "centre's_charge": 0.99, "centre's_neighbours": [{"atoms": "Ge2–Si4", "group": "SiH₃, which leaves", "length_ang": 2.38, "bond_order": 0.94, "charge": 0.41}, {"atoms": "Ge2–O1", "group": "OH", "length_ang": 1.82, "bond_order": 0.72, "charge": -0.87, "hydrogen_bonds_accepted": 1, "angle_from_the_leaving_atom": 119}, {"atoms": "Ge2–O3", "group": "OH", "length_ang": 1.881, "bond_order": 0.63, "charge": -0.88, "hydrogen_bonds_accepted": 1, "angle_from_the_leaving_atom": 100}, {"atoms": "Ge2–O11", "group": "OH₂", "length_ang": 2.462, "bond_order": 0.2, "charge": -0.88, "hydrogen_bonds_accepted": 0, "angle_from_the_leaving_atom": 78}, {"atoms": "Ge2–H15", "group": "H", "length_ang": 1.54, "bond_order": 0.9, "charge": -0.12, "angle_from_the_leaving_atom": 123}], "other_changing_bonds": [{"atoms": "O11–H36", "length_ang": 1.197, "bond_order": 0.45}, {"atoms": "O12–H14", "length_ang": 1.676, "bond_order": 0.14}, {"atoms": "O12–H36", "length_ang": 1.229, "bond_order": 0.42}]}, {"point": "intermediate 1", "what": "an adduct", "molecules": "GeSiH₇O₃⁻ + C₄H₁₂N⁺ + 3 H₂O", "free_energy_at_25_C_kJ_per_mol": {"ωB97M-V": 8.0, "PBE0-D3(BJ)": 13.3, "r²SCAN-D4": 8.3, "LC-ωPBE-D3(BJ)": 15.1, "ωB97M-V in C-PCM": 0.5}, "energy_without_thermal_terms_by_ωB97M-V_kJ_per_mol": -57.1, "centre": "Ge2", "centre's_charge": 1.01, "centre's_neighbours": [{"atoms": "Ge2–Si4", "group": "SiH₃, which leaves", "length_ang": 2.398, "bond_order": 0.93, "charge": 0.37}, {"atoms": "Ge2–O1", "group": "OH", "length_ang": 1.854, "bond_order": 0.66, "charge": -0.86, "hydrogen_bonds_accepted": 1, "angle_from_the_leaving_atom": 122}, {"atoms": "Ge2–O3", "group": "OH", "length_ang": 1.991, "bond_order": 0.49, "charge": -0.91, "hydrogen_bonds_accepted": 1, "angle_from_the_leaving_atom": 88}, {"atoms": "Ge2–O5", "group": "OH", "length_ang": 2.001, "bond_order": 0.49, "charge": -0.91, "hydrogen_bonds_accepted": 1, "angle_from_the_leaving_atom": 91}, {"atoms": "Ge2–H15", "group": "H", "length_ang": 1.547, "bond_order": 0.88, "charge": -0.15, "angle_from_the_leaving_atom": 126}], "imaginary_modes_counted_as_real_per_cm": ["13i"]}, {"point": "saddle 2", "what": "Between the two ends of its descents, Ge2–Si4 breaks.", "unstable_mode_per_cm": "101i", "that_mode_mostly_changes": ["Ge2–Si4"], "free_energy_at_25_C_kJ_per_mol": {"ωB97M-V": 71.5, "PBE0-D3(BJ)": 72.6, "r²SCAN-D4": 74.3, "LC-ωPBE-D3(BJ)": 87.9, "ωB97M-V in C-PCM": 58.0}, "energy_without_thermal_terms_by_ωB97M-V_kJ_per_mol": 5.6, "centre": "Ge2", "centre's_charge": 1.4, "centre's_neighbours": [{"atoms": "Ge2–Si4", "group": "SiH₃, which leaves", "length_ang": 3.304, "bond_order": 0.22, "charge": -0.27}, {"atoms": "Ge2–O1", "group": "OH", "length_ang": 1.817, "bond_order": 0.7, "charge": -0.84, "hydrogen_bonds_accepted": 1, "angle_from_the_leaving_atom": 78}, {"atoms": "Ge2–O3", "group": "OH", "length_ang": 1.814, "bond_order": 0.71, "charge": -0.84, "hydrogen_bonds_accepted": 1, "angle_from_the_leaving_atom": 79}, {"atoms": "Ge2–O11", "group": "OH", "length_ang": 1.802, "bond_order": 0.75, "charge": -0.91, "hydrogen_bonds_accepted": 0, "angle_from_the_leaving_atom": 177}, {"atoms": "Ge2–H15", "group": "H", "length_ang": 1.525, "bond_order": 0.88, "charge": -0.1, "angle_from_the_leaving_atom": 80}]}, {"point": "intermediate 2", "what": "an intermediate with the bond broken and a new group on the centre", "molecules": "C₄H₁₂N⁺ + GeH₄O₃ + SiH₃⁻ + 3 H₂O", "free_energy_at_25_C_kJ_per_mol": {"ωB97M-V": 65.7, "PBE0-D3(BJ)": 66.3, "r²SCAN-D4": 66.3, "LC-ωPBE-D3(BJ)": 83.6, "ωB97M-V in C-PCM": 51.6}, "energy_without_thermal_terms_by_ωB97M-V_kJ_per_mol": -2.4, "centre": "Ge2", "centre's_charge": 1.48, "centre's_neighbours": [{"atoms": "Ge2–Si4", "group": "SiH₃, which leaves", "length_ang": 5.901, "bond_order": 0, "charge": -0.29}, {"atoms": "Ge2–O1", "group": "OH", "length_ang": 1.782, "bond_order": 0.79, "charge": -0.9, "hydrogen_bonds_accepted": 0, "angle_from_the_leaving_atom": 56}, {"atoms": "Ge2–O3", "group": "OH", "length_ang": 1.813, "bond_order": 0.71, "charge": -0.86, "hydrogen_bonds_accepted": 1, "angle_from_the_leaving_atom": 98}, {"atoms": "Ge2–O5", "group": "OH", "length_ang": 1.775, "bond_order": 0.81, "charge": -0.9, "hydrogen_bonds_accepted": 0, "angle_from_the_leaving_atom": 63}, {"atoms": "Ge2–H15", "group": "H", "length_ang": 1.522, "bond_order": 0.9, "charge": -0.09, "angle_from_the_leaving_atom": 148}]}, {"point": "saddle 3", "what": "Between the two ends of its descents, H14 moves from O1 to Si4.", "unstable_mode_per_cm": "1114i", "that_mode_mostly_changes": ["O1–H14", "Si4–H14"], "free_energy_at_25_C_kJ_per_mol": {"ωB97M-V": 71.9, "PBE0-D3(BJ)": 67.5, "r²SCAN-D4": 59.1, "LC-ωPBE-D3(BJ)": 82.9, "ωB97M-V in C-PCM": 57.7}, "energy_without_thermal_terms_by_ωB97M-V_kJ_per_mol": 19.0, "centre": "Ge2", "centre's_charge": 1.45, "centre's_neighbours": [{"atoms": "Ge2–Si4", "group": "SiH₃, which leaves", "length_ang": 4.227, "bond_order": 0, "charge": -0.03}, {"atoms": "Ge2–O1", "group": "OH", "length_ang": 1.759, "bond_order": 0.86, "charge": -0.93, "hydrogen_bonds_accepted": 1, "angle_from_the_leaving_atom": 39}, {"atoms": "Ge2–O3", "group": "OH", "length_ang": 1.789, "bond_order": 0.78, "charge": -0.9, "hydrogen_bonds_accepted": 0, "angle_from_the_leaving_atom": 124}, {"atoms": "Ge2–O11", "group": "OH", "length_ang": 1.827, "bond_order": 0.69, "charge": -0.85, "hydrogen_bonds_accepted": 1, "angle_from_the_leaving_atom": 130}, {"atoms": "Ge2–H15", "group": "H", "length_ang": 1.529, "bond_order": 0.88, "charge": -0.12, "angle_from_the_leaving_atom": 76}], "other_changing_bonds": [{"atoms": "O1–H14", "length_ang": 1.225, "bond_order": 0.4}, {"atoms": "Si4–H14", "length_ang": 1.854, "bond_order": 0.54}]}, {"point": "the products' complex", "molecules": "C₄H₁₂N⁺ + GeH₃O₃⁻ + SiH₄ + 3 H₂O", "free_energy_at_25_C_kJ_per_mol": {"ωB97M-V": -27.6, "PBE0-D3(BJ)": -13.0, "r²SCAN-D4": -25.2, "LC-ωPBE-D3(BJ)": -19.2, "ωB97M-V in C-PCM": -31.4}, "energy_without_thermal_terms_by_ωB97M-V_kJ_per_mol": -77.9, "centre": "Ge2", "centre's_charge": 1.44, "centre's_neighbours": [{"atoms": "Ge2–Si4", "group": "SiH₄, which leaves", "length_ang": 4.685, "bond_order": 0, "charge": 0.57}, {"atoms": "Ge2–O1", "group": "O", "length_ang": 1.724, "bond_order": 1.01, "charge": -1.02, "hydrogen_bonds_accepted": 2}, {"atoms": "Ge2–O3", "group": "OH", "length_ang": 1.818, "bond_order": 0.72, "charge": -0.89, "hydrogen_bonds_accepted": 0}, {"atoms": "Ge2–O5", "group": "OH", "length_ang": 1.828, "bond_order": 0.66, "charge": -0.86, "hydrogen_bonds_accepted": 1}, {"atoms": "Ge2–H15", "group": "H", "length_ang": 1.535, "bond_order": 0.86, "charge": -0.14}]}], "barrier": {"at_25_C_kJ_per_mol": {"ωB97M-V": 71.9, "PBE0-D3(BJ)": 73.0, "r²SCAN-D4": 78.2, "LC-ωPBE-D3(BJ)": 87.9, "ωB97M-V in C-PCM": 58.0}, "range_over_the_methods_kJ_per_mol": 29.9, "that_range_as_percent_of_ωB97M-V's_barrier": 42, "by_ωB97M-V_it_runs": "from the separate reactants to saddle 3", "its_parts_by_ωB97M-V_kJ_per_mol": {"energy_in_a_vacuum": -95.7, "the_continuum": 114.8, "zero_point_energy": -1.5, "thermal_enthalpy": -1.4, "minus_T_times_entropy": 55.8}, "the_same_rise_by_the_structures'_B3LYP-D4_kJ_per_mol": 77.8}, "rates": [{"celsius": 25, "barrier_by_ωB97M-V_kJ_per_mol": 71.9, "log10_of_the_rate_per_second_with_1_mol_per_L_of_etchant_with_its_parts_together": {"ωB97M-V": 0.2, "PBE0-D3(BJ)": 0.0, "r²SCAN-D4": -0.9, "LC-ωPBE-D3(BJ)": -2.6, "ωB97M-V in C-PCM": 2.6}}, {"celsius": 80, "barrier_by_ωB97M-V_kJ_per_mol": 82.4, "log10_of_the_rate_per_second_with_1_mol_per_L_of_etchant_with_its_parts_together": {"ωB97M-V": 0.7, "PBE0-D3(BJ)": 0.6, "r²SCAN-D4": 0.3, "LC-ωPBE-D3(BJ)": -1.7, "ωB97M-V in C-PCM": 2.7}}], "net_reaction": {"about": "That bond's reaction with the neutral reagent, between separate molecules in the continuum with no explicit water, each at 1 mol/L but for water, which is pure. Against eight measured equilibria, ωB97M-V's net reactions are 28 kJ/mol (109%) too favourable for the four in which HF replaces a borate's OH, and 6 (47%) off on average for the rest.", "smiles": "O + [OH][GeH]([OH])[SiH3] >> [OH][GeH]([OH])[OH] + [SiH4]", "free_energy_at_25_C_kJ_per_mol": {"ωB97M-V": -41.2, "PBE0-D3(BJ)": -27.7, "r²SCAN-D4": -39.7, "LC-ωPBE-D3(BJ)": -33.9, "CCSD(T)": -36.7, "ωB97M-V in C-PCM": -42.2}, "energy_without_thermal_terms_by_ωB97M-V_kJ_per_mol": -25.4}, "starts_in_the_search": 8607, "series": ["Ge–SiH₃, with H or OH on the centre, in which what changes is the number of OH groups on the centre", "GeH(OH)₂–SiH₃ with each etchant"], "structures_ang": {"the separate cluster": ["O 0.679 1.794 0.522", "Ge 0.283 0.341 -0.503", "O 1.785 -0.688 -0.559", "Si -1.330 -0.910 0.736", "H 1.128 2.487 0.011", "H -0.002 0.835 -1.933", "H 2.411 -0.379 -1.233", "H -2.564 -0.099 0.873", "H -1.626 -2.170 0.012", "H -0.765 -1.211 2.075"], "the reactants' complex": ["O 0.751 0.792 2.412", "Ge -1.013 0.227 2.449", "O -1.730 0.473 0.862", "Si -1.010 -2.095 3.072", "O 0.800 3.380 1.357", "C 1.380 -1.469 -0.613", "N 1.621 -0.446 -1.681", "C 2.006 0.857 -1.047", "C 2.726 -0.912 -2.580", "C 0.368 -0.256 -2.483", "O -2.333 -1.730 -0.445", "O -1.215 2.672 -0.448", "O -4.294 1.165 0.916", "H 1.293 0.229 1.839", "H -1.589 1.211 3.495", "H 0.860 2.493 1.777", "H -0.441 -2.267 4.435", "H -2.396 -2.632 3.063", "H -0.186 -2.869 2.109", "H 0.094 3.251 0.683", "H 2.297 -1.583 -0.024", "H 1.110 -2.417 -1.092", "H 0.559 -1.117 0.020", "H 1.189 1.182 -0.396", "H 2.921 0.703 -0.463", "H 2.177 1.593 -1.841", "H 2.890 -0.152 -3.353", "H 3.631 -1.047 -1.977", "H 2.426 -1.863 -3.037", "H 0.564 0.489 -3.263", "H -0.424 0.092 -1.811", "H 0.093 -1.218 -2.931", "H -1.498 -2.111 -0.751", "H -2.066 -0.890 0.046", "H -2.018 3.209 -0.385", "H -1.426 1.822 0.064", "H -4.787 0.352 1.098", "H -3.330 0.884 0.921"], "saddle 1": ["O 0.079 -1.000 -1.800", "Ge 1.471 -0.045 -2.483", "O 0.448 0.998 -3.667", "Si 2.436 1.683 -1.160", "O -2.552 -0.426 -1.730", "C -1.369 0.771 3.388", "N -0.831 0.144 2.137", "C -0.936 1.119 1.003", "C -1.624 -1.086 1.814", "C 0.606 -0.231 2.344", "O 2.823 -1.309 -0.859", "O 1.111 -2.896 -0.229", "O -1.720 2.185 -2.456", "H 0.377 -1.757 -1.214", "H 2.286 -0.893 -3.477", "H 0.093 0.466 -4.396", "H 1.877 3.013 -1.527", "H 2.195 1.450 0.281", "H 3.898 1.705 -1.420", "H -2.835 -0.515 -0.808", "H -2.420 1.035 3.222", "H -0.780 1.670 3.606", "H -1.280 0.048 4.207", "H -0.548 0.639 0.098", "H -0.346 2.008 1.251", "H -1.991 1.383 0.868", "H -1.548 -1.781 2.659", "H -2.668 -0.794 1.651", "H -1.208 -1.540 0.908", "H 0.661 -0.949 3.171", "H 1.170 0.677 2.586", "H 0.985 -0.680 1.421", "H 3.519 -1.745 -1.371", "H -0.918 1.828 -2.910", "H 1.237 -3.722 -0.716", "H 2.047 -2.159 -0.531", "H -2.159 1.368 -2.137", "H -1.587 -0.663 -1.725"], "intermediate 1": ["O -0.579 0.781 -2.073", "Ge -2.186 1.435 -1.419", "O -3.046 -0.278 -1.958", "Si -2.896 0.994 0.828", "O -1.248 3.098 -0.820", "C 0.430 -0.662 1.073", "N 1.922 -0.754 0.964", "C 2.547 -0.223 2.219", "C 2.392 0.054 -0.209", "C 2.320 -2.187 0.773", "O -2.165 -2.595 -1.028", "O 0.099 -1.850 -2.545", "O 0.587 3.212 1.109", "H 0.133 1.381 -1.804", "H -2.991 2.223 -2.479", "H -3.098 -0.353 -2.923", "H -2.736 -0.445 1.162", "H -2.145 1.790 1.834", "H -4.340 1.333 0.960", "H -0.999 3.647 -1.579", "H 0.106 -1.251 1.938", "H 0.162 0.391 1.206", "H -0.014 -1.055 0.153", "H 3.636 -0.300 2.125", "H 2.192 -0.824 3.064", "H 2.246 0.824 2.340", "H 2.074 1.093 -0.063", "H 1.939 -0.359 -1.117", "H 3.485 -0.011 -0.259", "H 1.971 -2.762 1.639", "H 3.412 -2.238 0.694", "H 1.851 -2.557 -0.146", "H -1.989 -2.462 -0.085", "H -2.526 -1.712 -1.349", "H -0.087 -0.890 -2.407", "H -0.604 -2.276 -2.011", "H -0.101 3.153 0.384", "H 0.249 2.635 1.810"], "saddle 2": ["O -1.952 1.835 0.644", "Ge -2.475 1.420 -1.046", "O -1.353 0.273 -1.891", "Si -3.124 -1.382 0.579", "O 0.426 3.063 1.145", "C 0.882 -0.334 0.887", "N 1.446 -1.709 0.691", "C 2.943 -1.635 0.661", "C 0.949 -2.277 -0.605", "C 1.010 -2.593 1.820", "O -2.050 2.950 -1.896", "O 0.642 3.649 -1.493", "O 1.197 1.144 -2.626", "H 0.320 0.771 -2.386", "H -3.967 1.276 -1.329", "H -1.402 -0.593 -1.452", "H -2.690 -2.634 -0.176", "H -4.626 -1.628 0.546", "H -2.852 -1.902 1.986", "H 0.243 3.816 1.727", "H -0.211 -0.406 0.900", "H 1.252 0.062 1.839", "H 1.207 0.299 0.054", "H 3.339 -2.647 0.521", "H 3.289 -1.216 1.614", "H 3.242 -0.988 -0.172", "H 1.386 -3.274 -0.738", "H 1.256 -1.610 -1.418", "H -0.144 -2.345 -0.557", "H 1.385 -2.168 2.759", "H -0.085 -2.632 1.828", "H 1.428 -3.595 1.660", "H -1.109 3.217 -1.784", "H -2.104 1.022 1.165", "H 0.951 4.547 -1.683", "H 0.661 3.550 -0.506", "H 1.142 2.062 -2.287", "H -0.448 2.614 1.020"], "intermediate 2": ["O -2.222 -0.865 0.748", "Ge -2.528 0.660 1.618", "O -2.645 0.303 3.392", "Si 2.846 -1.587 0.669", "O -1.172 1.801 1.511", "C -0.101 -0.754 -2.200", "N 0.125 0.711 -2.423", "C -1.194 1.423 -2.430", "C 0.982 1.257 -1.321", "C 0.812 0.917 -3.738", "O -0.187 -2.438 1.690", "O -0.287 -1.044 4.081", "O 1.094 0.926 2.724", "H -1.466 -1.405 1.095", "H -3.787 1.295 1.045", "H -3.424 -0.235 3.612", "H 3.128 -0.129 1.055", "H 3.291 -1.455 -0.784", "H 4.152 -2.155 1.221", "H -0.328 1.467 1.919", "H -0.614 -0.883 -1.240", "H -0.719 -1.139 -3.019", "H 0.872 -1.257 -2.183", "H -1.680 1.266 -1.460", "H -1.012 2.491 -2.597", "H -1.809 1.008 -3.238", "H 1.944 0.733 -1.337", "H 0.471 1.089 -0.367", "H 1.127 2.330 -1.493", "H 1.772 0.387 -3.715", "H 0.973 1.992 -3.882", "H 0.172 0.516 -4.533", "H -0.318 -3.393 1.575", "H 0.744 -2.250 1.333", "H -1.151 -0.590 3.963", "H -0.252 -1.668 3.321", "H 0.691 0.206 3.271", "H 1.703 0.466 2.116"], "saddle 3": ["O 1.473 -1.401 0.328", "Ge 1.267 -1.429 -1.419", "O 1.035 0.199 -2.122", "Si -0.624 -2.769 2.115", "O 2.413 0.824 1.454", "C -3.247 0.778 1.466", "N -2.331 1.014 0.304", "C -2.819 2.187 -0.491", "C -2.309 -0.205 -0.568", "C -0.947 1.295 0.811", "O 2.860 -1.933 -2.158", "O 4.811 -0.004 -1.977", "O 2.954 1.856 -1.053", "H 0.618 -1.953 1.008", "H 0.136 -2.323 -1.926", "H 1.690 0.851 -1.761", "H -1.815 -3.417 1.440", "H -0.147 -3.907 2.994", "H -1.327 -1.900 3.136", "H 2.825 1.573 -0.116", "H -4.255 0.582 1.081", "H -3.246 1.675 2.098", "H -2.878 -0.086 2.029", "H -2.839 3.067 0.162", "H -3.826 1.962 -0.862", "H -2.131 2.348 -1.329", "H -1.917 -1.045 0.016", "H -3.332 -0.412 -0.901", "H -1.658 -0.006 -1.427", "H -0.614 0.435 1.401", "H -0.982 2.197 1.432", "H -0.284 1.442 -0.048", "H 3.179 -2.774 -1.794", "H 3.694 1.291 -1.378", "H 5.144 0.167 -2.870", "H 4.145 -0.728 -2.085", "H 3.212 0.583 1.945", "H 2.073 -0.034 1.066"], "the products' complex": ["O 1.417 -0.278 -2.500", "Ge 2.579 -0.031 -1.250", "O 2.830 -1.523 -0.243", "Si 2.276 -1.037 3.316", "O 1.882 1.227 -0.122", "C -1.033 -1.230 0.897", "N -1.877 -0.007 0.696", "C -1.880 0.361 -0.758", "C -3.278 -0.286 1.148", "C -1.307 1.125 1.497", "O -0.017 1.632 -3.543", "O 0.439 3.282 -1.335", "O -0.110 -2.419 -2.419", "H 0.490 -1.610 -2.439", "H 4.005 0.386 -1.639", "H 1.991 -1.963 -0.033", "H 3.741 -1.073 3.087", "H 1.644 -2.229 2.702", "H 2.013 -1.045 4.778", "H 2.477 1.438 0.615", "H -1.460 -2.049 0.309", "H -0.017 -1.007 0.557", "H -1.033 -1.481 1.964", "H -2.310 -0.472 -1.326", "H -2.484 1.267 -0.886", "H -0.848 0.541 -1.073", "H -3.880 0.618 0.992", "H -3.677 -1.117 0.555", "H -3.254 -0.551 2.211", "H -0.283 1.308 1.156", "H -1.314 0.839 2.555", "H -1.931 2.012 1.336", "H 0.428 1.908 -4.357", "H 0.567 0.898 -3.155", "H 0.969 2.621 -0.838", "H 0.224 2.802 -2.168", "H 0.313 -3.054 -3.014", "H 1.707 0.195 2.725"]}, "run_times": ["search by a learned potential (OrbMol-v2) plus a model of solvation (38 atoms): 1,573 s on 32 vCPUs (Intel Xeon).", "convergence of saddles, with the descents to their ends, by B3LYP-D4 in C-PCM water, in PySCF, 3 runs (38 atoms): 1,560 to 2,477 s each on 16 vCPUs (AMD EPYC, Intel Xeon).", "relaxation of the lowest candidates by B3LYP-D4 in C-PCM water, in PySCF, 4 runs (38 atoms): 971 to 1,705 s each on 16 vCPUs (AMD EPYC).", "vibrations by B3LYP-D4 in C-PCM water, in PySCF, 7 runs (38 atoms): 1,390 to 2,340 s each on 32 vCPUs (AMD EPYC, Intel Xeon).", "search by a learned potential (OrbMol-v2) plus a model of solvation, 4 runs (3 to 10 atoms): 10 to 291 s each on 4 vCPUs (AMD EPYC).", "relaxation of the lowest candidates by B3LYP-D4 in C-PCM water, in PySCF, 4 runs (3 to 10 atoms): 15 to 110 s each on 4 vCPUs (AMD EPYC).", "vibrations by B3LYP-D4 in C-PCM water, in PySCF, 4 runs (3 to 10 atoms): 7 to 132 s each on 4 vCPUs (AMD EPYC, Intel Xeon).", "search by a learned potential (OrbMol-v2) plus a model of solvation (28 atoms): 2,044 s on 16 vCPUs (AMD EPYC).", "relaxation of the lowest candidates by B3LYP-D4 in C-PCM water, in PySCF (28 atoms): 419 s on 8 vCPUs (AMD EPYC).", "vibrations by B3LYP-D4 in C-PCM water, in PySCF (28 atoms): 659 s on 16 vCPUs (AMD EPYC).", "def2-TZVPD single points in PySCF, in four functionals in SMD water, and in ωB97M-V also in C-PCM and a vacuum, 7 runs (38 atoms): 998 to 1,959 s each on 8 vCPUs (AMD EPYC, Intel Xeon).", "def2-TZVPD single points in PySCF, in four functionals in SMD water, and in ωB97M-V also in C-PCM and a vacuum, 5 runs (3 to 28 atoms): 18 to 758 s each on 4 vCPUs (AMD EPYC, Intel Xeon)."]}